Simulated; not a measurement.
{"formula": "C10H11CoNO8", "space_group": "P2_1", "property": "orbital make-up of the electronic states", "method": {"name": "r²SCAN+rVV10, with Löwdin's projections of the states", "program": "our DFT code", "known_error": "In our tests on 61 crystals, our DFT code and VASP agreed within 0.05 eV on a centre and 1 point on a share nine times in ten, but another choice of orbitals often changes a share by 10 to 60% of itself, and typically moves a centre by 0.1 eV, or by 0.3 for an early metal's d and 0.7 for a metal's p."}, "notes": ["Our DFT code projects the states on free atoms' orbitals, made orthogonal by Löwdin's method, and our own script averages over energy, so counts and shares are approximate.", "A shell's centre is the mean energy of the middle 80% of its filled states, over all its element's atoms, and its marks are the means around their 10% and 90% points. Its count includes its share of the bonds, so a formally empty shell has one too.", "Energies are from the valence-band top, and states are counted down to −12 eV. A shell may have gaps between its marks, so its centre is a mean and needn't be a level. Weight in a distant band can pull a mark far out, and the centre too.", "The shares of the highest filled and the lowest empty state are means over any states that are degenerate with them. Those within 0.3 eV can differ, since a flatter band nearby can outweigh that state.", "The rest of the states lies in shells that aren't named, such as most elements' outer s, or in no orbital, as between the atoms. Most metals' empty p shells aren't projected on, so their neighbours' counts and shares take in part of that weight.", "The remaining notes are on the crystal's structure and ground state.", "Without a U, the gap in r²SCAN+rVV10 of a compound with moments on an open d shell can be several times too narrow.", "r²SCAN+rVV10 can choose the wrong magnetic order, or give one to a crystal that really has none."], "caution": "Some of these results are doubtful; see the notes after them.", "values": {"filled_shells": {"N 2p": {"electrons_per_atom": 3.7, "centre_eV": -6.65, "lower_mark_eV": -10.4, "upper_mark_eV": -2.1}, "H 1s": {"electrons_per_atom": 0.5, "centre_eV": -7.5, "lower_mark_eV": -10.1, "upper_mark_eV": -4.6}, "Co 3d": {"electrons_per_atom": 7.2, "centre_eV": -1.95, "lower_mark_eV": -5.1, "upper_mark_eV": -0.2}, "C 2p": {"electrons_per_atom": 2.3, "centre_eV": -6.15, "lower_mark_eV": -9.4, "upper_mark_eV": -2.3}, "O 2p": {"electrons_per_atom": 4.7, "centre_eV": -5.22, "lower_mark_eV": -9.2, "upper_mark_eV": -2.5}}, "shares_within_0.3_eV_of_the_valence_band_top_percent": {"Co 3d": 89, "O 2p": 7, "C 2p": 3, "N 2p": 1, "the rest": 1}, "shares_within_0.3_eV_of_the_conduction_band_bottom_percent": {"Co 3d": 53, "C 2p": 34, "O 2p": 10, "the rest": 2}, "shares_of_the_highest_filled_state_percent": {"Co 3d": 87, "O 2p": 10, "C 2p": 2, "the rest": 1}, "shares_of_the_lowest_empty_state_percent": {"Co 3d": 48, "C 2p": 37, "O 2p": 11, "the rest": 3}}, "structure": {"cell": {"a": 4.899, "b": 10.071, "c": 10.886, "beta": 94.09}, "sites": [["N", "2a", 0.2029, -0.0002, 0.2796], ["H", "2a", 0.0038, -0.015, 0.2475], ["H", "2a", 0.0181, 0.0967, 0.0627], ["H", "2a", 0.0552, 0.9553, 0.4499], ["H", "2a", 0.0896, 0.2478, 0.6315], ["H", "2a", 0.0389, 0.6213, 0.3134], ["H", "2a", 0.1784, 0.3662, 0.3872], ["H", "2a", 0.2372, 0.1061, 0.4498], ["H", "2a", 0.3377, 0.0745, 0.805], ["H", "2a", 0.354, 0.6463, 0.6427], ["H", "2a", 0.389, 0.9069, 0.9541], ["H", "2a", 0.4799, 0.5608, 0.3049], ["Co", "2a", 0.3622, 0.8037, 0.2347], ["C", "2a", 0.1149, 0.8603, 0.738], ["C", "2a", 0.1668, 0.304, 0.9238], ["C", "2a", 0.2006, 0.1461, 0.1024], ["C", "2a", 0.2325, 0.0044, 0.4147], ["C", "2a", 0.3068, 0.2537, 0.041], ["C", "2a", 0.3213, 0.1061, 0.2165], ["C", "2a", 0.346, 0.7815, 0.794], ["C", "2a", 0.4486, 0.6727, 0.7324], ["C", "2a", 0.4671, 0.822, 0.9071], ["C", "2a", 0.5161, 0.4293, 0.5339], ["O", "2a", 0.0113, 0.3083, 0.3608], ["O", "2a", 0.0478, 0.9683, 0.7805], ["O", "2a", 0.0827, 0.7756, 0.0957], ["O", "2a", 0.0842, 0.7056, 0.3541], ["O", "2a", 0.3007, 0.3742, 0.852], ["O", "2a", 0.4262, 0.4521, 0.4249], ["O", "2a", 0.4103, 0.3461, 0.6029], ["O", "2a", 0.5069, 0.6149, 0.2318]], "relaxed_in": "r²SCAN+rVV10", "starting_structure": "a measured one from the Crystallography Open Database"}, "ground_state": {"method": "r²SCAN+rVV10", "program": "our DFT code", "energy_above_hull_meV_per_atom": 137, "magnetic_order": "antiferromagnetic", "kind_of_order_is_decided_in_this_method": false}, "notes_on_the_results": {"notes": ["What a shell has below the lowest energy that is counted, as in the 2s bands of N, O and F, is left out, so its count can be short. That limit may run through a band here, so the marks and centres of N 2p and H 1s may depend on it.", "The remaining notes are on the crystal's structure and ground state.", "The magnetic order is undecided, since the lowest states are too close to rank with confidence."]}, "run_times": {"this_property": ["Our DFT code, r²SCAN+rVV10 single point with density of states (62 atoms, 45 k-points, 360-point k-mesh for the density of states, spin-polarised): 22 min on 16 vCPUs (AMD EPYC)."]}}